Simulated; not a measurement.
{"formula": "Ca3Sn2O7", "space_group": "Cmc2_1", "property": "spin–orbit splittings at the band edges", "method": {"name": "r²SCAN with spin–orbit coupling", "program": "dft", "known_error": "In our tests on 11 semiconductors with no atom heavier than tellurium, r²SCAN's split-off energies were typically 5% under the measured ones (in Carrier and Wei, arXiv:cond-mat/0403409), while its gaps are usually too narrow, and its spin splittings have had only one test against measurement (Sakano et al., arXiv:1205.3005)."}, "notes": ["The bands, and so the gap, were made self-consistent with spin–orbit coupling, with no atom moved.", "Coordinates of k are in the reciprocal axes of the conventional cell.", "The remaining notes are on the crystal's structure and ground state.", "The gap in r²SCAN is typically 20 to 30% too narrow, by our tests."], "caution": "The crystal's structure or ground state is in some doubt; see the notes after the results.", "structure": {"cell": {"a": 19.661, "b": 5.561, "c": 5.72}, "sites": [["Ca", "4a", 0, 0.2362, 0], ["Ca", "8b", 0.1916, 0.2416, 0.1119], ["Sn", "8b", 0.1003, 0.2512, 0.555], ["O", "4a", 0, 0.3542, 0.5934], ["O", "8b", 0.0783, 0.0521, 0.255], ["O", "8b", 0.1212, 0.4483, 0.8524], ["O", "8b", 0.2003, 0.16, 0.5185]], "relaxed_in": "r²SCAN", "starting_structure": "a calculated one from the Materials Project"}, "values": {"r²SCAN_gap_without_the_coupling_eV": 3.5, "r²SCAN_gap_with_the_coupling_eV": 3.5, "valence_top_at": "near k = (0, 0.39, 0.43)", "conduction_bottom_at": "Γ", "valence_spin_splitting_meV": 1, "conduction_spin_splitting_meV": 0, "conduction_spin_splitting_coefficient_α_eV_Å": "under 0.05"}, "ground_state": {"method": "r²SCAN", "program": "dft", "energy_above_hull_meV_per_atom": 25, "magnetic_order": "none"}, "notes_on_the_results": {"notes": ["Without the coupling, neither edge is a threefold level that lies clear of the other bands, so no split-off energy is given.", "Spins at the valence edge: the band's two branches lie 1.2 meV apart. The edge is a valley away from the k-points at which time reversal makes them meet, so it has no linear coefficient.", "Spins at the conduction edge: the band's two branches lie within 1 meV of each other. Near Γ they have no splitting that is linear in k, or one with a coefficient under 0.05 eV Å.", "The remaining notes are on the crystal's structure and ground state.", "Learned potentials relaxed some other structures of this formula and put them higher, and DFT didn't calculate them, so one may still be lower."]}, "run_times": {"this_property": ["r²SCAN+SOC single point with band energies (24 atoms, 36 k-points, with a search for the band edges over many further k-points): 1.9 min on 16 vCPUs (AMD EPYC)."]}}